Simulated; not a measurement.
{"formula": "DyTiO3Cl", "space_group": "C2/m", "property": "lattice thermal conductivity", "of": {"temperature_K": 300}, "method": {"name": "the phonons' Boltzmann equation with three-phonon, four-phonon and isotope scattering, and wave-like tunnelling between branches, on forces from r²SCAN", "program": "Our DFT code, phono3py 4.13 and FourPhonon 1.3, with our own scripts for the force constants", "known_error": "In our test of r²SCAN near 300 K on 44 crystals that are bonded in three dimensions, it lay typically 13% above single crystals' measured values and 50% above polycrystals', and one in ten was off by a factor of 2."}, "notes": ["The crystal is taken as perfectly ordered, and any mixing of its elements on one kind of site, as in a solid solution, would usually lower the conductivity, and greatly if their masses differ widely.", "The conductivity is a mean over directions, for the perfect lattice as it is at 0 K, whether or not that survives to this temperature.", "The force constants were fitted to the forces in 118 randomly displaced supercells, with Born charges found by perturbation theory in our DFT code with r²SCAN.", "The strongest bonds set the cubic forces' share, which says little of a loosely held atom.", "The carriers' medians are weighted by the heat that each mode carries, and that of the free path needn't be the product of the other two. These medians follow whichever modes still carry the heat, so more scattering can raise them.", "The carriers' speed along a direction is only its part that way, and the figures that name no direction are of the mean.", "Branches are counted from the lowest at each wavevector.", "The phonons' mesh has 750 wavevectors, and a listed mode's share of the heat is that of all its equivalent wavevectors together. The modes nearest Γ also stand for the longer waves that the mesh misses, so their shares, and those of the lowest frequencies, depend on the mesh.", "Tunnelling between branches is in the conductivity, and is left out of the shares of the heat and of the medians.", "The 4f levels of Dy, which scatter phonons and hold heat in a real crystal, are left out.", "Wavevectors q are in the reciprocal axes of the conventional cell.", "Our tests of these vibrations against measurement had no crystal with a partly filled 4f shell in the core.", "The remaining notes are on the crystal's structure and ground state.", "Dy is calculated as trivalent, with its 4f electrons held in the core, so their moment and levels are left out. Its PAW file is pslibrary's, regenerated with an added f projector that was set by agreement with VASP.", "The gap in r²SCAN is usually too narrow, but the 4f levels that are left out, above all Pr's and Tb's, can really lie inside a wide gap, and make the real one narrower still."], "caution": "Some of these results are doubtful; see the notes after them.", "values": {"conductivity_W_per_m_K": 3.8, "conductivity_by_axis_W_per_m_K": {"a": 3.7, "b": 5.7, "c": 2.3}, "principal_conductivities_W_per_m_K": [1.9, 3.8, 5.7], "isotopically_pure_conductivity_W_per_m_K": 3.8, "conductivity_in_100_nm_grains_W_per_m_K": 2.9, "conductivity_by_axis_within_one_100_nm_grain_W_per_m_K": {"a": 2.7, "b": 4.6, "c": 1.6}, "frequency_below_which_heat_is_carried_in_100_nm_grains_cm-1": {"50%": 75, "90%": 343}, "percent_of_heat_by_the_lowest_three_branches_in_100_nm_grains": 57, "lattice_thermal_diffusivity_mm2_per_s": 1.7, "isochoric_heat_capacity_MJ_per_m3_K": 2.22, "heat_carriers": {"median_free_path_nm": 20, "median_speed_km_per_s": 2.6, "median_lifetime_ps": 7.3, "percent_of_heat_capacity_that_carries_half_the_heat": 1.2}, "heat_carriers_along_the_best_direction": {"median_speed_km_per_s": 2.2, "median_lifetime_ps": 5.2, "percent_of_heat_capacity_that_carries_half_the_heat": 1.5}, "heat_carriers_along_the_worst_direction": {"median_speed_km_per_s": 1.6, "median_lifetime_ps": 12, "percent_of_heat_capacity_that_carries_half_the_heat": 0.27}, "frequency_below_which_heat_is_carried_cm-1": {"50%": 58, "90%": 265}, "percent_of_heat_by_frequency_cm-1": {"0 to 50": 41, "50 to 100": 30, "100 to 150": 9, "150 to 200": 6, "200 to 250": 3, "250 to 300": 1, "300 to 350": 2, "350 to 400": 2, "400 to 450": 1, "over 450": 4}, "percent_of_heat_by_branch": {"1": 19, "2": 28, "3": 20, "4": 3, "5": 4, "6": 2, "7 to 36": 24}, "modes_that_carry_the_most_heat": [{"branch": 2, "at": "q = (0, 1/15, 0)", "equivalent_wavevectors": 2, "frequency_cm-1": 16, "speed_km_per_s": 2.9, "lifetime_ps": 160, "percent_of_heat": 3.6}, {"branch": 3, "at": "q = (1/5, 0, 0)", "equivalent_wavevectors": 2, "frequency_cm-1": 37, "speed_km_per_s": 5.1, "lifetime_ps": 30, "percent_of_heat": 2.9}, {"branch": 3, "at": "q = (1/5, 0, −1/5)", "equivalent_wavevectors": 2, "frequency_cm-1": 51, "speed_km_per_s": 5.7, "lifetime_ps": 22, "percent_of_heat": 2.6}, {"branch": 2, "at": "q = (1/5, 1/15, 0)", "equivalent_wavevectors": 4, "frequency_cm-1": 28, "speed_km_per_s": 3.3, "lifetime_ps": 31, "percent_of_heat": 1.9}, {"branch": 3, "at": "q = (1/5, 1/15, 0)", "equivalent_wavevectors": 4, "frequency_cm-1": 50, "speed_km_per_s": 5.0, "lifetime_ps": 13, "percent_of_heat": 1.9}, {"branch": 1, "at": "q = (1/5, 0, 0)", "equivalent_wavevectors": 2, "frequency_cm-1": 19, "speed_km_per_s": 2.6, "lifetime_ps": 77, "percent_of_heat": 1.9}, {"branch": 1, "at": "q = (0, 0, 1/5)", "equivalent_wavevectors": 2, "frequency_cm-1": 18, "speed_km_per_s": 2.4, "lifetime_ps": 71, "percent_of_heat": 1.4}, {"branch": 3, "at": "q = (0, 0, 1/5)", "equivalent_wavevectors": 2, "frequency_cm-1": 34, "speed_km_per_s": 4.6, "lifetime_ps": 19, "percent_of_heat": 1.4}], "heat_capacity_weighted_anharmonic_linewidth_percent_of_frequency": 2.7, "cubic_forces_at_classical_thermal_displacements_percent_of_harmonic": 15, "four_phonon_percent_of_heat_carrying_phonons_scattering": 7, "tunnelling_percent_of_conductivity": 10}, "structure": {"cell": {"a": 9.758, "b": 3.886, "c": 9.818, "beta": 106.74}, "sites": [["Dy", "4i", 0.222, 0, 0.2043], ["Ti", "4i", 0.3811, 0, 0.57], ["O", "4i", 0.1684, 0, 0.4351], ["O", "4i", 0.3502, 0, 0.7483], ["O", "4i", 0.4222, 0, 0.3757], ["Cl", "4i", 0.113, 0, 0.9041]], "relaxed_in": "r²SCAN", "starting_structure": "a calculated one from the Materials Project"}, "ground_state": {"method": "r²SCAN", "program": "our DFT code", "energy_above_hull_meV_per_atom": 0, "magnetic_order_without_4f_moments": "none"}, "notes_on_the_results": {"notes": ["The direction of the lowest principal value lies 11° from the normal to a and b.", "The conductivity would be 8% higher without four-phonon scattering, and 1% lower in the relaxation-time approximation.", "Our own correction for the longest sound waves, which phono3py's mesh samples poorly, gives 12% of the conductivity.", "The grains' walls are taken to scatter every phonon. The conductivity in grains includes 0.38 W/(m K) of tunnelling, which was calculated again with the walls' scattering added to the modes' widths. The values by axis within one grain include tunnelling.", "Tunnelling isn't calculated again for the mean values without four-phonon scattering and with one isotope of each element, but is held at 0.38 W/(m K).", "By the fitted force constants, the lowest optical mode at Γ is 84 cm⁻¹, moving the atoms mostly along b, with 83% of its kinetic energy on Dy; and the lowest mode of the waves that double the cell, at q = (0, 0, 1/2), is 33 cm⁻¹, moving the atoms mostly along b, with 60% of its kinetic energy on Dy, 19% on Ti and 17% on O. Under 40 cm⁻¹ the fit can be off by tens of cm⁻¹, and can hide a weak instability. A mode can be low because its atoms are heavy, so these shares needn't show which atom is held most loosely.", "A separate calculation of its harmonic spectrum, by frozen waves, found no imaginary mode at its own wavevectors."]}, "run_times": {"this_property": ["Drawing of randomly displaced supercells: 2 s on 4 vCPUs (Intel Xeon).", "Our DFT code, r²SCAN single point, 66 runs: from 9 s (48 atoms, 2×2×2 k-mesh) to 18 s (60 atoms, 8 k-points) on 16 vCPUs, summing to 14 min.", "Our DFT code, r²SCAN single point, 56 runs: from 15 s to 33 s (both of those: 36 atoms, 12 k-points) on 4 vCPUs (AMD EPYC), summing to 22 min.", "Our DFT code, r²SCAN DFPT permittivity and Born charges with their ground state (12 atoms, 48 k-points, 192-point k-mesh for the field's response in a reduced basis, 320-point k-mesh for the sum of the electric susceptibility): 1.9 min on 16 vCPUs (AMD EPYC).", "phono3py and FourPhonon, phonon Boltzmann transport with three-phonon scattering and randomly sampled four-phonon processes, after a fit of force constants to given forces (12 atoms, 750 three-phonon q-points): 4.2 min on 16 vCPUs (Intel Xeon).", "Together these used 6.7 vCPU-hours."]}}